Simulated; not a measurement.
{"formula": "Rb3NaZn2F8", "space_group": "P-3m1", "property": "relaxed structure and formation energy", "method": {"name": "r²SCAN", "program": "dft", "known_error": "On oxides and halides in our tests, it missed measured formation enthalpies by 0.07 eV per atom and volumes by 1% on average. Its competing phases and elements may have used any of our builds. Put on one zero, their energies agreed within 0.13 meV per atom in nine of ten, but about one magnetic run in fifty ended in another state."}, "notes": ["A learned potential took the relaxation's first steps, and DFT finished it. No distortion of lower symmetry was looked for, except any that an order of spins or orbitals brings, so the crystal may be unstable against one.", "The hull is built from a list of measured and predicted phases of these elements, in the same method. Most of those were relaxed by a learned potential and then loosely by DFT, which in a few left the potential's cell as it was.", "A label such as Rb1 counts that element's sites, in the structure's order.", "The formation energy is relative to bcc Rb, bcc Na, hcp Zn and F₂ molecules.", "Our list of phases has no other structure of this formula, so none was compared.", "The gap of a halide in r²SCAN is typically 25 to 35% too narrow, by our tests."], "structure": {"cell": {"a": 5.986, "c": 7.81}, "sites": [["Rb", "1a", 0, 0, 0], ["Rb", "2d", "1/3", "2/3", 0.3649], ["Na", "1b", 0, 0, 0.5], ["Zn", "2d", "1/3", "2/3", 0.7925], ["F", "2d", "1/3", "2/3", 0.029], ["F", "6i", 0.1689, 0.8311, 0.6824]], "relaxed_in": "r²SCAN", "before_relaxation": {"source": "a calculated one from the Alexandria database", "space_group": "P-3m1", "cell": {"a": 6.147, "c": 7.951}, "sites": [["Rb", "1a", 0, 0, 0], ["Rb", "2d", "1/3", "2/3", 0.3602], ["Na", "1b", 0, 0, 0.5], ["Zn", "2d", "1/3", "2/3", 0.7909], ["F", "2d", "1/3", "2/3", 0.0273], ["F", "6i", 0.1697, 0.8303, 0.6822]]}}, "values": {"formation_energy_eV_per_atom": -2.795, "energy_above_hull_meV_per_atom": 61, "cohesive_energy_eV_per_atom": 3.74, "band_gap_eV": 5.58, "gap_is_direct": true, "least_direct_gap_eV": 5.58, "density_g_per_cm3": 3.85, "volume_Å3_per_atom": 17.31, "magnetic_order": "none", "dimensions_of_bonding": 3, "is_polar": false, "nearest_neighbours_Å": {"Zn–F": 1.85, "Na–F": 2.26, "Rb–F": 2.62}, "neighbours": {"Rb1": "12 F (6 at 3.04 and 6 at 3.46 Å) [distorted RbF₁₂ icosahedron]", "Rb2": "10 F (1 at 2.62, 3 at 3.01 and 6 at 3.02 Å)", "Na": "6 F at 2.26 Å [NaF₆ octahedron, angles 84 to 96°]", "Zn": "4 F (1 at 1.85 and 3 at 1.91 Å) [ZnF₄ tetrahedron, angles 101 to 117°]", "F1": "1 Zn at 1.85 Å and 4 Rb (1 at 2.62 and 3 at 3.46 Å)", "F2": "1 Zn at 1.91 Å, 1 Na at 2.26 Å and 4 Rb (1 at 3.01, 2 at 3.02 and 1 at 3.04 Å)"}, "shortest_distances_of_other_pairs_Å": {"Rb–Zn": 3.34, "Rb–Na": 3.61}, "lowest_mixture_of_other_formulas": [{"formula": "Rb3Zn2F7", "space_group": "I4/mmm", "share_of_atoms": 0.857, "formation_energy_eV_per_atom": -2.84, "structure_is_by_analogy": true}, {"formula": "NaF", "space_group": "Fm-3m", "share_of_atoms": 0.143, "formation_energy_eV_per_atom": -2.951, "structure_is_from": "the Materials Project"}], "energy_above_that_mixture_meV_per_atom": 61}, "notes_on_the_results": {"notes": ["Through its 6 F, Na shares corners with 6 Zn. Through its 4 F, Zn shares corners with 3 Na. That count leaves out Rb.", "No moments survive from a start with parallel spins.", "The band gap is direct, at Γ."]}, "run_times": {"relaxation_and_ground_state": ["The learned potential PET-MAD, first guess at the structure, which DFT may not use (14 atoms): 12 s on 4 vCPUs (Intel Xeon).", "r²SCAN single point, 2 runs (14 atoms): 5 s (36 k-points, spin-polarised) and 11 s (240 k-points) on 4 vCPUs (AMD EPYC).", "r²SCAN relaxation (14 atoms, 36 k-points, 5 steps): 8 s on 4 vCPUs (AMD EPYC).", "r²SCAN single point with band energies, 2 runs (14 atoms, 36 k-points): 7 s (bands at 7 k-points) and 9 s (bands at 38 k-points) on 4 vCPUs.", "Together these used 3.5 vCPU-minutes."]}}